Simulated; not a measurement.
{"step": "Cu(iPr-amd)* → Cu(CH3CH(CH2)NC(CH3)NCH(CH3)CH3)* + H*", "covered_by": "C2H5*, 10 in the cell, or 5.5 a nm²", "abbreviations": {"iPr-amd": "N,N'-diisopropylacetamidinate, C8H17N2"}, "face": "θ-CuAl₂(001)", "about": "Part of a network of reactions for the thermal atomic layer deposition of CuAl2 on itself. The slab was cut from the crystal at rev-vdW-DF2's lattice (a = 6.044, c = 4.870 Å), and is 7.1 Å thick, with its lowest 55% of atoms held and Al outermost. In rev-vdW-DF2 it had the lowest surface energy of 29 endings of 9 low-index faces that aren't polar, each in its smallest cell, at chemical potentials midway between those of the film's equilibria with its two neighbouring solids. In rev-vdW-DF2's tests of this slab with Cl, CO and an adatom, a finer k-mesh than the energies' moved an energy of adsorption by up to 0.07 eV (5.8%), a wider cell (where the site was the same) by 0.02 eV (1.8%), and more held layers by 0.10 eV (8.0%), where the percentages are of those energies' mean size. The film is taken to be this form of the crystal, though it may grow in another, or be amorphous.", "method": "Plane-wave PAW DFT in our DFT code. rev-vdW-DF2 made the structures and vibrations, from starts that learned potentials proposed, and r²SCAN+rVV10, optB88-vdW and RPBE are single points on those structures. optB88-vdW is close kin to rev-vdW-DF2, so their agreement shows little. RPBE has no dispersion, so it binds large fragments too weakly, to the slab and to each other. A star marks what is adsorbed. Energies are electronic, with no zero-point energy unless they say so. PET-MAD ran with D3 dispersion. The slab is Al80Cu30, with its lowest 60 atoms held, in a cell of 1.83 nm² by 25 Å, with a dipole correction. Its k-mesh is 2×2 shifted for structures and 3×3 for energies, which are extrapolated from a Gaussian smearing of 0.2 eV. Each energy had a search for lower electronic states. rev-vdW-DF2's also tested for a magnet, and the other methods have spin only where it found one. In a bond or a structure the slab's atoms are marked (s) and the layer's (l), and z is from the slab's highest atom under the layer alone. Atoms count as bonded within 1.22 times the sum of their covalent radii plus 0.1 Å, and hollows of different stacking aren't told apart. Wavenumbers are with the slab held still, so by the reduced mass the stretch of a bond to one of its atoms is too low, by up to about half where that atom is much the lighter. The layer is held still too, so the stretch of a heavy atom's bond to one of its light atoms can be several times too low. The layer's copies are spectators, and whatever the equation names is added to them. Every structure has that same count, which stay whole on the slab but are arranged anew, and its energy is taken against the layer alone, as its own search arranged it, which needn't be the lowest way. What is added can squeeze the spectators into the rest of a small cell, which can cost more than on a wide face at this coverage. Only a metal atom that is added, bare or in a complex, may bond to spectators, and not if one of its ligands is their like. Any other bond to one counts as another species, and so as another step. Whether such a layer would form, or last at a process's temperature, isn't tested here. Each reactant and product is at its lowest found, in a cell of its own with the whole layer. But Cu(iPr-amd)* was sought by landing the free molecule, so a lower form may lie behind a barrier. A path may pass through such a form, and the values still count from the given one.", "the_layer_alone_in_rev-vdW-DF2": {"copies_by_their_bonds": {"C to 1 Al": 10}, "it_rebuilds_the_face": "It moves atoms of the slab by up to about 1.0 Å."}, "search": "The learned potential PET-MAD began 18 scans and 40 guesses with the bonds half made, tried tops in 112 further arrangements of the spectators, and refined the lowest. A further search put DFT's top on the clean face among the spectators. DFT tried only the lowest few paths, and a lower one may exist. Moves between sites, of the spectators too, are taken to be faster than the step.", "known_errors": ["Against 15 barriers of small molecules on Ru, Rh, Ir and NiAl, derived from measurements (three are those of functionals that match molecular beams, one of them RPBE), the mean absolute error was 0.41 eV (46% of the mean size) in rev-vdW-DF2, 0.50 (55%) in r²SCAN+rVV10, 0.35 (39%) in optB88-vdW and 0.16 (18%) in RPBE. On average rev-vdW-DF2 put the 7 from the gas 0.56 eV (77%) too low, the 5 splittings on the surface 0.29 eV (31%) too low and the 3 recombinations 0.28 eV (22%) too high. In rev-vdW-DF2, 29 differences between them of over 0.2 eV (0.87 on average) were 58% off, and 86% had the right sign. So rev-vdW-DF2 missed our pass mark (0.2 eV and 25%, with differences under 50% off and 85% right in sign). RPBE met it. Trends between faces are barely tested. No measured case had a halogen, a precursor or a large ligand, or was on Mo or a silicide.", "In all 26 whole reactions that were checked against tabulated enthalpies (of metal halides, carbonyls and RuO₄), all four methods put the way from the gaseous precursor to the film too far uphill, by a mean 1.6 to 1.9 eV a molecule (47% to 57% of the mean size). Their spread doesn't show this error, and how it's shared among the steps is unknown.", "That check is of clean faces. Among spectators only two values were checked, water's binding among O on Ru and CO's barrier to burning among O on Rh (with 0.44 of a layer, against the measured 0.5), and the mean absolute error was 0.18 eV (20% of the mean size) in rev-vdW-DF2, 0.33 (37%) in r²SCAN+rVV10, 0.18 (21%) in optB88-vdW and 0.27 (30%) in RPBE. These are too few for a pass.", "A lower arrangement may exist. A fragment that is no step's reactant has seldom had such a start.", "Of 161 random states and tops on covered faces, a search twice as long from another seed found one lower by over 0.1 eV for 29 (18%), by 1.12 eV at most, and only a higher one for 25. It found one for 1 of the 2 that had none.", "In 14 random cases with no spin in the narrower cells, VASP's r²SCAN+rVV10 gave the saddles' heights over their two ends within 0.008 eV of this program's on average (1.0% of their mean size), and 0.04 eV at worst."], "outcome": "The top is a saddle that was converged on DFT's forces, with a negative curvature along its mode. DFT relaxations from its two sides gave the structures before and after it. Those could stop at 0.05 eV/Å, so either may be a shelf and no true minimum.", "top_above_the_reactants_eV": {"covered": {"rev-vdW-DF2": 1.94, "r²SCAN+rVV10": 1.9, "optB88-vdW": 1.96, "RPBE": 2.11, "range": "0.21 eV, 11% of their mean size (0.06 eV without RPBE)"}, "clean": {"rev-vdW-DF2": 1.45, "r²SCAN+rVV10": 1.47, "optB88-vdW": 1.51, "RPBE": 1.59}}, "top_above_the_free_molecule_eV": {"covered": {"rev-vdW-DF2": -0.32, "r²SCAN+rVV10": -0.99, "optB88-vdW": -0.51, "RPBE": 3.04, "range": "4.03 eV, 332% of their mean size (0.67 eV without RPBE)", "signs": "differ, but only by RPBE's"}, "clean": {"rev-vdW-DF2": -2.87, "r²SCAN+rVV10": -3.21, "optB88-vdW": -2.92, "RPBE": -1.28}}, "rise_of_the_top_from_the_clean_face_eV": {"rev-vdW-DF2": 2.55, "r²SCAN+rVV10": 2.21, "optB88-vdW": 2.41, "RPBE": 4.32, "range": "2.11 eV, 73% of their mean size (0.34 eV without RPBE)", "signs": "agree"}, "entrance": "PET-MAD pressed the molecule through the layer onto the slab and lifted it off in several ways, and DFT relaxed only the highest point of the lowest one or two, with the height of its centre held and springs that keep its bonds from stretching far, which can raise it. A point whose layer then moved by over 0.8 Å is passed over, so the easiest way in may be lower. It lay 4.8 Å from the slab, and at -0.54 eV against the free molecule in rev-vdW-DF2. So no clear barrier over the gas was seen, but the potential may hide one further in. The layer moved by up to 0.4 Å in that relaxation, so a point further in may lie higher.", "rates": {"about": "By transition-state theory, at kT/h over the highest in free energy of the top and the two sides, with no tunnelling, diffusion or count of equivalent paths. Where two fragments meet, a constant is per site, and is to be multiplied by both coverages. The adsorbate's atoms vibrate harmonically on a rigid slab, with imaginary modes and those under 50 cm⁻¹ raised to that, which understates the entropy of what is loosely bound. They leave out the layer's own vibrations and the entropy of its arrangements. The products apart have no energy here, so no rise to them is counted.", "°C": [200, 300, 400], "forward": {"rev-vdW-DF2_zero_point_change_to_the_top_eV": -0.17, "rev-vdW-DF2_prefactor_over_the_top_at_300_°C_per_s": "2.2e+12", "log10_rate_constant_per_s": {"rev-vdW-DF2": [-6.6, -3.2, -0.9], "r²SCAN+rVV10": [-6.1, -2.9, -0.6], "optB88-vdW": [-6.8, -3.4, -1.0], "RPBE": [-8.3, -4.7, -2.1], "range": [2.2, 1.8, 1.5], "range_without_RPBE": [0.7, 0.5, 0.4]}}, "from_the_gas": {"about": "Of an ideal gas that is trapped at every collision, and then either leaves or takes this step, on 15 sites a nm². It assumes a free way to where the path begins, which may be a ready hole in the layer, so the real chance may be orders of magnitude lower.", "collisions_per_site_and_s_at_10_Pa": [5600.0, 5100.0, 4700.0], "log10_chance_per_collision_if_the_way_in_is_free": {"rev-vdW-DF2": [-5.8, -6.3, -6.7], "r²SCAN+rVV10": [0.0, -0.5, -1.6], "optB88-vdW": [-3.7, -4.6, -5.2], "RPBE": [-41.5, -35.8, -31.8], "range": [41.5, 35.3, 30.2], "range_without_RPBE": [5.8, 5.8, 5.1]}}}, "in_rev-vdW-DF2": {"apart": {"Cu(iPr-amd)*": "Cu to 4 Al and 1 Cu; N to 1 Al"}, "along_the_path": {"before": {"eV_against_the_top_on_the_structures_mesh": -1.74, "parting_C25–H27_Å": 1.1, "bonded": "Cu to 4 Al and 1 Cu; N to 1 Al"}, "top": {"eV_against_the_top_on_the_structures_mesh": 0.0, "parting_C25–H27_Å": 1.51, "bonded": "Cu to 4 Al and 1 Cu; N to 1 Al; C to 1 Al; H to 1 Al"}, "after": {"eV_against_the_top_on_the_structures_mesh": -1.26, "parting_C25–H27_Å": 2.56, "bonded": "Cu to 4 Al and 1 Cu; N to 1 Al; C to 1 Al; H to 3 Al"}}, "at_the_top": {"bonds_to_the_slab_Å": {"Cu1–Al(s)": [2.46, 2.55, 2.6, 2.78], "Cu1–Cu(s)": [2.46], "N18–Al(s)": [1.99], "C25–Al(s)": [2.29], "H27–Al(s)": [1.72]}, "own_bonds_Å": {"C2–C6": 1.52, "Cu1–N7": 1.97, "C6–N7": 1.33, "N7–C8": 1.49, "C8–C10": 1.52, "C8–C14": 1.53, "C6–N18": 1.36, "N18–C19": 1.49, "C19–C21": 1.54, "C19–C25": 1.54}, "bader_charge_e": -1.94, "bader_charges_e": {"Cu1": -0.34, "C2": 0.02, "C6": 0.99, "N7": -1.09, "C8": 0.34, "C10": 0.02, "C14": 0.02, "N18": -1.33, "C19": 0.33, "C21": 0.03, "C25": -0.38}, "work_function_eV": {"the_layer_alone": 4.19, "with_it": 3.64}, "wavenumbers_cm-1": "1382i 92 96 109 120 125 140 146 170 176 181 209 226 230 232 255 283 310 331 377 402 425 437 454 488 501 523 574 638 693 761 815 821 867 897 911 934 947 990 1001 1008 1022 1079 1089 1116 1124 1140 1170 1270 1285 1308 1339 1344 1350 1358 1364 1369 1386 1403 1426 1431 1440 1446 1452 1458 1476 1486 1562 2800 2938 2956 2959 2961 2963 2969 3020 3024 3028 3033 3044 3045 3064 3066 3134", "to_the_nearest_spectators_Å": ["H11–H(l) 1.88", "H28–H(l) 2.05", "H26–H(l) 2.08"], "structure_Å": "Cu1 0.00 0.00 0.89; C2 2.46 -0.19 4.41; H3 2.33 0.70 5.05; H4 3.51 -0.48 4.41; H5 1.91 -1.01 4.87; C6 1.96 0.04 2.99; N7 0.66 -0.11 2.74; C8 -0.23 -0.31 3.91; H9 0.21 0.22 4.77; C10 -1.57 0.36 3.65; H11 -2.04 -0.05 2.75; H12 -2.25 0.21 4.50; H13 -1.44 1.44 3.51; C14 -0.42 -1.78 4.31; H15 0.53 -2.28 4.57; H16 -0.87 -2.35 3.49; H17 -1.08 -1.85 5.18; N18 2.84 0.30 1.99; C19 4.05 1.16 2.18; H20 4.82 0.72 1.51; C21 4.71 1.34 3.55; H22 5.16 0.42 3.95; H23 4.03 1.77 4.29; H24 5.53 2.06 3.42; C25 3.74 2.58 1.66; H26 3.03 3.09 2.32; H27 2.75 2.08 0.64; H28 4.68 3.15 1.61; Cu(s) 0.21 0.44 -1.52; Al(s) 2.41 0.07 0.06; Al(s) 0.25 -1.92 -0.62; Al(s) 0.86 2.41 -0.19; Al(s) -2.12 0.15 -0.61; Al(s) 3.44 3.13 -0.54; H(l) -3.61 0.50 1.88; H(l) 4.44 5.18 1.67; H(l) 2.55 5.09 1.98"}}, "notes": ["In RPBE the reactant lies above the free molecule at this structure, so barriers and rates from that state mean little there."], "doubts": ["Some of these results are doubtful; see the notes after them."], "notes_on_the_results": {"doubts": ["Cu(iPr-amd)*, with the layer, moves an atom of the slab by about 1.0 Å, so it doesn't simply lie on the face as that was cut.", "In rev-vdW-DF2 1 of 6 starts of Cu(iPr-amd)* didn't stay as they were. The lowest of those moved an atom of the surface by 1.8 Å, 0.52 eV above the given state.", "The top, with the layer, moves an atom of the slab by about 1.25 Å, so it doesn't simply lie on the face as that was cut."]}, "run_times": ["a search for a fragment's layers with the learned potential PET-MAD (250 atoms): 13,438 s on 16 vCPUs (AMD EPYC).", "anneals by molecular dynamics, and relaxations with a learned potential, and not DFT (180 atoms): 145 s on one shared H100.", "relaxations with a learned potential, and not DFT (180 atoms): 3 s on one shared H100.", "rev-vdW-DF2 relaxation of a slab in our DFT code, 5 runs (180 atoms): 148 to 340 s each on 16 vCPUs (AMD EPYC).", "rev-vdW-DF2 single point on a slab in our DFT code, with a search for lower electronic states, 2 runs (180 atoms): 60 to 296 s each on 16 vCPUs (AMD EPYC).", "a search for a fragment's poses with the learned potential PET-MAD (138 atoms): 2,123 s on 16 vCPUs (Intel Xeon).", "a search for a step's saddles with the learned potential PET-MAD, 3 runs (138 to 208 atoms): 2,394 to 6,191 s each on 16 vCPUs (AMD EPYC, Intel Xeon).", "a search for a fragment's poses among spectators with the learned potential PET-MAD (208 atoms): 9,329 s on 16 vCPUs (Intel Xeon).", "rev-vdW-DF2 search for a saddle and its ends in our DFT code, with the learned potential PET-MAD choosing the steps, 3 runs (208 atoms): 923 to 2,033 s each on 16 vCPUs (AMD EPYC, Intel Xeon).", "r²SCAN+rVV10 single point on a slab in our DFT code, with a search for lower electronic states (180 atoms): 265 s on 16 vCPUs (AMD EPYC).", "optB88-vdW single point on a slab in our DFT code, with a search for lower electronic states (180 atoms): 120 s on 16 vCPUs (AMD EPYC).", "RPBE single point on a slab in our DFT code, with a search for lower electronic states (180 atoms): 72 s on 16 vCPUs (AMD EPYC).", "rev-vdW-DF2 single point on a slab in our DFT code, with a search for lower electronic states (208 atoms): 188 s on 32 vCPUs (AMD EPYC).", "r²SCAN+rVV10 single point on a slab in our DFT code, with a search for lower electronic states (208 atoms): 178 s on 32 vCPUs (AMD EPYC).", "optB88-vdW single point on a slab in our DFT code, with a search for lower electronic states (208 atoms): 56 s on 32 vCPUs (AMD EPYC).", "RPBE single point on a slab in our DFT code, with a search for lower electronic states (208 atoms): 42 s on 32 vCPUs (AMD EPYC).", "rev-vdW-DF2 force constants of an adsorbate by finite differences in our DFT code, 5 runs (208 atoms): 1,072 to 2,961 s each on 16 vCPUs (AMD EPYC, Intel Xeon)."]}